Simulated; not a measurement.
{"formula": "BaCuSeF", "space_group": "P4/nmm", "property": "the band gap in LAK, TASK, mTASK or HLE17, semilocal stand-ins for a hybrid", "method": {"name": "a meta-GGA made for gaps, starting from the crystal as relaxed in r²SCAN", "program": "VASP 6.6.1", "settings": {"functional": "HLE17"}, "run_in": "HLE17", "in_general": "Each meta-GGA is self-consistent on the ground state's structure and magnetic order, without spin–orbit coupling. Against measured gaps, our mean signed errors for s–p semiconductors and for insulators over 4.5 eV were: TASK +0.1 and −0.5 eV, mTASK +0.4 and +0.5, LAK −0.2 and −2.4, HLE17 −0.3 and −1.7, and r²SCAN −0.6 and −2.5. All were low for oxides with empty d shells, and TASK averaged −0.7 in oxides and fluorides. VASP gives the levels, and our own scripts find the band edges. Any check in GPAW calls Libxc through a wrapper of our own for LAK and HLE17, and makes some of its PAW files afresh.", "caveats": ["HLE17's authors scaled its exchange and correlation empirically, partly to match semiconductors' measured band gaps, and this crystal may have been among those used."]}, "values": {"band_gap_in_HLE17_in_eV": 2.33, "excess_of_the_least_direct_gap_over_the_band_gap_in_HLE17_in_eV": 0}, "structure": {"origin_choice": 2, "cell": {"a": 4.221, "c": 9.17}, "sites": [["Ba", "2c", 0.25, 0.25, 0.3288], ["Cu", "2a", 0.75, 0.25, 0], ["Se", "2c", 0.25, 0.25, 0.8483], ["F", "2b", 0.75, 0.25, 0.5]], "relaxed_in": "r²SCAN", "starting_structure": "a calculated one from the Materials Project"}, "notes_on_the_results": {"notes": ["Band gap in HLE17, by VASP, on the structure that r²SCAN gave: 2.33 eV, direct, at Γ.", "Band gap in r²SCAN itself, by our DFT code in the ground state: 1.73 eV, direct, at Γ."]}, "run_times": {"this_calculation": ["VASP, HLE17 ground state and band-edge search (8 atoms, 64 k-points): 6.7 min on 16 vCPUs (Intel Xeon)."]}}